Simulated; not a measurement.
{"formula": "Cs8O3Br2", "space_group": "C2/m", "property": "Bader charges", "method": {"name": "r²SCAN+rVV10, with Bader's analysis of the density", "program": "our DFT code", "known_error": "In our tests on over 100 crystals, our DFT code's and VASP's mean charges of an element differed by 0.01 e in the median, and by about 0.3 e at most, in perchlorates, where our DFT code's match a calculation with all the electrons."}, "notes": ["A Bader charge is not an oxidation state: in a salt it's usually smaller, and in an alloy it also counts how the atoms share the space.", "Our own script averages the atoms' charges, and gives any maximum of the density on a bond between two like atoms of a non-metal or metalloid to those atoms.", "The remaining notes are on the crystal's structure and ground state.", "The gap in r²SCAN+rVV10 is typically 20 to 30% too narrow, by our tests."], "values": {"mean_charges_e": {"Cs": 0.76, "O": -1.45, "Br": -0.85}, "mean_basin_volumes_Å3": {"Cs": 39.9, "O": 19.7, "Br": 48.2}}, "structure": {"cell": {"a": 16.802, "b": 8.494, "c": 7.585, "beta": 106.71}, "sites": [["Cs", "4i", 0.0965, 0, 0.3973], ["Cs", "4i", 0.3854, 0, 0.5006], ["Cs", "8j", 0.0923, 0.2255, 0.8804], ["O", "2a", 0, 0, 0], ["O", "4h", 0, 0.26, 0.5], ["Br", "4i", 0.268, 0, 0.8285]], "relaxed_in": "r²SCAN+rVV10", "starting_structure": "a calculated one from the Alexandria database"}, "ground_state": {"method": "r²SCAN+rVV10", "program": "our DFT code", "energy_above_hull_meV_per_atom": 59, "magnetic_order": "none"}, "notes_on_the_results": {"notes": ["The basins leave out 8% of the cell, where the density is under 0.001 electrons per bohr³."]}, "run_times": {"this_property": ["Our DFT code, r²SCAN+rVV10 single point with Bader charges (13 atoms, 80 k-points): 27 s on 16 vCPUs (Intel Xeon)."]}}